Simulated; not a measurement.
{"formula": "LiBiIn4S8", "space_group": "R3m", "property": "refractive index and optical absorption", "method": {"name": "r²SCAN by independent particles, moved to HSE06's gap, without excitons, local fields, phonons or spin–orbit coupling", "program": "dft", "known_error": "In our tests on 54 crystals with direct gaps over 1.2 eV, it missed the refractive index measured below the gap by 3% on average, while Abbe numbers were about a quarter too high, and absorption near the edge was often only half the measured."}, "notes": ["If p, d or f levels of Bi form a band edge, spin–orbit coupling mixes them, which can brighten a weak or forbidden transition, though not one that parity forbids, and can shrink the spread between polarisations.", "The remaining notes are on the crystal's structure and ground state.", "Without spin–orbit coupling, the gap in r²SCAN of a compound of Pb, Bi or Po can be far wider than the real one, as it is in PbTe and Bi₂Te₃."], "caution": "Some of these results are doubtful; see the notes after them.", "structure": {"cell": {"a": 7.738, "c": 19.134}, "sites": [["Li", "3a", 0, 0, 0], ["Bi", "3a", 0, 0, 0.368], ["In", "3a", 0, 0, 0.7507], ["In", "9b", 0.1585, 0.8415, 0.209], ["S", "3a", 0, 0, 0.1308], ["S", "3a", 0, 0, 0.6167], ["S", "9b", 0.1606, 0.8394, 0.4662], ["S", "9b", 0.1705, 0.8295, 0.9509]], "relaxed_in": "r²SCAN", "starting_structure": "a calculated one from the Alexandria database"}, "values": {"refractive_index_at_long_wavelengths": 2.61, "electronic_permittivity": 6.82, "refractive_index_at_589_nm": 2.89, "refractive_index_at_589_nm_by_polarisation": {"across c": 2.85, "along c": 2.96}, "birefringence_at_long_wavelengths": 0.046, "birefringence_at_589_nm": 0.106, "abbe_number": null, "onset_of_direct_absorption_at_1_per_μm_eV": 2.0, "onset_above_band_gap_eV": 1.27, "onset_of_direct_absorption_at_10_per_μm_eV": 2.91, "direct_absorption_at_589_nm_per_μm": 1.4, "efficiency_of_an_ideal_solar_cell_0.5_μm_thick_by_direct_absorption_percent": 6.0}, "ground_state": {"method": "r²SCAN", "program": "dft", "energy_above_hull_meV_per_atom": 26, "magnetic_order": "none"}, "notes_on_the_results": {"notes": ["Every transition is moved up by 0.44 eV, which makes the least direct gap 1.60 eV, as in HSE06. The band gap in HSE06 is 0.73 eV, and without phonons nothing is absorbed between the two.", "The transition across r²SCAN's least direct gap, at Γ, is forbidden or nearly so: its Kane energy 2|p|²/m is under 0.01 eV. The first transition at that point whose mean Kane energy is 1 eV or more lies 0.33 eV higher.", "Direct absorption that is under 1 per μm, but can still matter in a thick piece, begins at the least direct gap of 1.60 eV.", "Some polarisation reaches 1 per μm at 1.96 eV, and at 2.09 eV all of them do, a spread of 0.13 eV. By axis, it is first reached at 1.96 eV across c and 2.09 eV along c.", "Up to 9 eV, the mean ε₂, smoothed by 0.1 eV, has peaks of 11 at 4.8 eV, 11 at 5.4 eV and 9.5 at 6.4 eV.", "Light of 589 nm lies above the direct gap, so the index there is the real part of a complex one, which we haven't tested and which can change fast with the wavelength. The mean index rises by 0.1442 from 656 to 486 nm, for an Abbe number of 13.1, which doesn't count, since the crystal absorbs at or near those wavelengths.", "Sunlight (AM1.5G) offers 58.8 mA/cm² above the band gap of 0.73 eV, of which a film 500 nm thick on a mirror, with no reflection at its front, absorbs 15.6 by direct transitions. With only the radiative loss of a perfect absorber with that gap, a film's efficiency would be 6.0%. With so indirect a gap a real film also absorbs with a phonon's help, as silicon does, and could be far more efficient.", "The onsets share the error of HSE06's gap. In our tests on 27 semiconductors to which it gave under 1 eV, HSE06 missed the measured gap by 0.2 eV on average."]}, "run_times": {"this_property": ["HSE06 single point with band energies (14 atoms, 4×4×4 k-mesh, bands at 1 k-point): 20 s on 16 vCPUs (AMD EPYC).", "r²SCAN single point with independent-particle optics (14 atoms, 5×5×5 k-mesh, 121 bands, k·p interpolation between the k-points): 62 s on 4 vCPUs (Intel Xeon).", "r²SCAN single point with independent-particle optics (14 atoms, 5×5×5 k-mesh, 1 k-point for the optics, 21 empty bands): 28 s on 4 vCPUs (Intel Xeon).", "Together these used 11 vCPU-minutes."]}}